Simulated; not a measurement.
{"formula": "Y8C3As2", "space_group": "C2/m", "property": "magnetic ground state among collinear orders", "method": {"name": "r²SCAN", "program": "dft", "known_error": "On metals with no moment on V to Ni or in an f shell in our tests, it told rightly whether a magnet has a net moment or is an antiferromagnet in 4 of 7, gave moments to 7 of 18 that have no magnetic order, and made weak magnets' moments several times too large. Its competing phases and elements may have used any of our builds. Put on one zero, their energies agreed within 0.13 meV per atom in nine of ten, but about one magnetic run in fifty ended in another state."}, "notes": ["The moments are spins alone, and a site's is that within a sphere whose radius is about 0.4 of its atom's shortest bond.", "A label such as Y1 counts that element's sites, in the structure's order.", "The polarisation is averaged over about 0.1 eV.", "r²SCAN can give a metal moments that are too large, or that the real one lacks, and can choose the wrong order."], "caution": "Some of these results are doubtful; see the notes after them.", "structure": {"cell": {"a": 13.976, "b": 7.301, "c": 6.432, "beta": 106.46}, "sites": [["Y", "4i", 0.0972, 0, 0.3957], ["Y", "4i", 0.4033, 0, 0.5904], ["Y", "8j", 0.1034, 0.2431, 0.8897], ["C", "2a", 0, 0, 0], ["C", "4h", 0, 0.2466, 0.5], ["As", "4i", 0.2538, 0, 0.8123]], "relaxed_in": "r²SCAN", "starting_structure": "a calculated one from the Alexandria database"}, "values": {"magnetic_order": "ferromagnetic", "kind_of_order_is_decided_in_this_method": false, "net_moment_μB_per_formula_unit": 3.25, "magnetisation_T": 0.12, "site_moments_μB": {"Y1": 0.09, "Y2": 0.13, "Y3": 0.1, "C1": -0.08, "C2": -0.04}, "spin_polarisation_at_fermi_level_percent": 35, "list_of_orders": [{"order": "parallel spins", "energy_meV_per_magnetic_atom": 0}, {"order": "no moments", "energy_meV_per_magnetic_atom": 29}]}, "ground_state": {"method": "r²SCAN", "program": "dft", "energy_above_hull_meV_per_atom": 121}, "notes_on_the_results": {"notes": ["A rougher run with slight opposed spins ended close enough in energy to parallel spins that those may not be the lowest, so the kind of order isn't decided.", "By their coarse meshes of k-points, the list's energies can be several meV off.", "This is the lowest state found from eight collinear starts. The list's distances and energies, per Y, are from rougher runs with fewer k-points, on the structure relaxed from parallel spins. With the two compared states relaxed and with the full k-points, the best other state lies 15.9 meV per Y higher. Most of the moment lies outside the spheres of the atoms that count as magnetic, so these energies aren't couplings between those atoms' spins. One rougher run, whose opposed spins are slight within the atomic spheres, ended 6.1 meV per Y above parallel spins, and isn't counted among the other states. So parallel spins may lead by less or not at all."]}}